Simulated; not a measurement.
{"formula": "La2SbP", "space_group": "R-3m", "property": "band gap", "method": {"name": "HSE06, without phonons or spin–orbit coupling, but for the values that name the coupling", "program": "dft", "known_error": "In our tests HSE06 closed several narrow gaps, of up to 0.3 eV, and an optical one of 0.75 eV. A zero can also be false where the real crystal has a lower symmetry."}, "values": {"band_gap_eV": 0.0, "band_gap_with_spin_orbit_eV": 0.0}, "structure": {"cell": {"a": 4.428, "c": 21.939}, "sites": [["La", "6c", 0, 0, 0.2433], ["Sb", "3a", 0, 0, 0], ["P", "3b", 0, 0, 0.5]], "relaxed_in": "r²SCAN+rVV10", "starting_structure": "a calculated one from the Alexandria database"}, "ground_state": {"method": "r²SCAN+rVV10", "program": "dft", "energy_above_hull_meV_per_atom": 30, "band_gap_eV": 0.0, "band_gap_with_spin_orbit_eV": 0.0, "magnetic_order": "none"}, "notes_on_the_results": {"notes": ["The valence and conduction bands overlap, by at least 0.38 eV.", "When HSE06 is made self-consistent with spin–orbit coupling, any gap is still under 0.05 eV."]}, "run_times": {"this_property": ["HSE06 single point (4 atoms, 108 k-points): 9 s on 16 vCPUs (AMD EPYC).", "HSE06+SOC single point (4 atoms, 108 k-points): 42 s on 16 vCPUs (AMD EPYC).", "Together these used 14 vCPU-minutes."]}}